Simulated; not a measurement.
{"material": "amorphous Y₀.₇Ta₀.₃O₁.₈ on GaN", "family": "amorphous insulators on GaN and silicon carbide", "design": {"channel": "GaN", "host": "Y", "guest": "Ta", "share": 0.3, "nitrogen": 0}, "what": "one cell of amorphous Y₀.₇Ta₀.₃O₁.₈", "formula": "Ta11Y25O65", "method": "Quenched from the melt with the learned potential PET-MAD, which also gave the vibrations, and relaxed with its cell in r²SCAN (our DFT code). The gap with vibrations is from one snapshot, so its difference from the gap at rest is noisy. A gap is at Γ. It passes over one filled level for every 20 anions, and up to as many empty ones that are spread over fewer than ten atoms. The optical permittivity is from r²SCAN in VASP.", "check_against_measurements": {"summary": "Barriers for holes were compared with 18 photoemission values from three groups, mostly of simple oxides on GaN. A change of insulator within one group's values was 0.63 eV off, against 1.03 eV for predicting no change, but among the metal oxides alone it was hardly better than predicting no change. Barriers for electrons failed the same check (1.6 eV off, no better than no change), and oxynitrides, the interface's own dipole and the other properties are unchecked.", "properties": {"barrier for holes": {"bar": "missed, with an error in a change of 0.63 eV, where 0.5 was allowed and predicting no change gives 1.03", "least_change_taken_as_resolved": "0.65 eV"}}, "failed": {"barrier for electrons": "an error in a change of 1.63 eV, against a bar of 0.50 and 1.60 for predicting no change"}}, "known_limit": "Against 12 measured cases on GaN and SiC, ten of this method's conduction edges were within about 0.8 eV, as often high as low. MgO's was about 3 eV too low, and that of an oxide of Al and Ti 1.5 eV too high. So a change in the barrier for electrons between insulators was no better than predicting none.", "caveats": ["By our own rule, a cell is partly crystallised if its cations' strongest Bragg peak is over half a perfect crystal's. Glassy ones have 0.15 to 0.4 of it, and some lie between.", "The hybrid's gaps of these glasses can miss those of real films by about 2 eV either way. Silica's is 9.9 eV against a measured 8.9 (Afanas'ev and Stesmans, 2000), and MgO's barriers on GaN are 2.3 eV for holes and 0.1 for electrons, against a measured 1.2 and 2.8 (Supardan and colleagues, 2019)."], "quench_ps": 13.8, "partly_crystallised": false, "density_g_cm3": 6.021, "optical_permittivity_zz": 3.911, "gap_ev": {"r2scan": 4.282, "hse06": 5.357, "dielectric_dependent_pbe0": 6.179, "dielectric_dependent_pbe0_with_vibrations": 5.714}, "cations": {"Ta": {"anions_around": 5.636, "median_bond_angstrom": 1.964}, "Y": {"anions_around": 6.48, "median_bond_angstrom": 2.296}}, "largest_force_left_ev_angstrom": 0.04, "structure_from_learned_potential": {"lattice_angstrom": [[11.333, 0.0, 0.0], [0.0, 11.333, 0.0], [0.0, 0.0, 11.333]], "sites_fractional": [["O", 0.3875, 0.4311, 0.7678], ["O", 0.2405, 0.2524, 0.6859], ["O", 0.7586, 0.092, 0.621], ["O", 0.9861, 0.9459, 0.3349], ["Y", 0.4896, 0.3296, 0.2016], ["Y", 0.3719, 0.0607, 0.275], ["O", 0.3076, 0.6897, 0.5311], ["Y", 0.0764, 0.1309, 0.311], ["O", 0.0223, 0.8103, 0.1323], ["O", 0.0267, 0.2299, 0.1485], ["Ta", 0.7198, 0.9567, 0.7201], ["O", 0.4662, 0.7153, 0.278], ["Y", 0.4124, 0.6026, 0.1154], ["O", 0.0097, 0.7654, 0.8891], ["O", 0.7824, 0.8547, 0.5926], ["Ta", 0.2253, 0.096, 0.5585], ["Ta", 0.1164, 0.7494, 0.0135], ["Y", 0.4519, 0.0615, 0.777], ["O", 0.1465, 0.3261, 0.9356], ["Y", 0.7076, 0.6759, 0.6043], ["O", 0.5727, 0.4963, 0.1116], ["Y", 0.0323, 0.4174, 0.0748], ["Y", 0.8183, 0.7823, 0.9119], ["Ta", 0.0016, 0.5496, 0.3773], ["O", 0.8891, 0.4148, 0.4125], ["O", 0.7843, 0.6366, 0.0329], ["O", 0.6503, 0.2801, 0.5244], ["O", 0.1921, 0.0194, 0.1857], ["O", 0.1373, 0.5865, 0.0243], ["O", 0.1355, 0.5676, 0.7141], ["Y", 0.243, 0.3835, 0.3593], ["O", 0.5109, 0.6606, 0.6715], ["O", 0.5195, 0.2513, 0.7442], ["Ta", 0.569, 0.8444, 0.3224], ["O", 0.3621, 0.4392, 0.0199], ["O", 0.3998, 0.1584, 0.5643], ["O", 0.0869, 0.4552, 0.2616], ["O", 0.4296, 0.8566, 0.809], ["O", 0.2915, 0.986, 0.6729], ["O", 0.6535, 0.5579, 0.429], ["Y", 0.454, 0.5938, 0.4351], ["Y", 0.8293, 0.2544, 0.2196], ["Ta", 0.728, 0.4101, 0.4548], ["Ta", 0.1449, 0.6563, 0.5678], ["O", 0.6826, 0.3688, 0.2932], ["O", 0.8991, 0.1633, 0.3765], ["O", 0.8125, 0.6078, 0.7928], ["Y", 0.7313, 0.2721, 0.7069], ["O", 0.514, 0.949, 0.1932], ["Y", 0.8729, 0.0023, 0.484], ["Y", 0.6187, 0.0464, 0.0472], ["O", 0.5563, 0.9755, 0.64], ["O", 0.1083, 0.692, 0.3877], ["O", 0.8704, 0.9451, 0.7941], ["O", 0.5102, 0.775, 0.008], ["O", 0.2923, 0.2414, 0.2139], ["O", 0.1064, 0.079, 0.8913], ["O", 0.9001, 0.6203, 0.2741], ["Y", 0.9438, 0.4978, 0.6969], ["Ta", 0.7915, 0.4998, 0.9335], ["O", 0.9567, 0.6148, 0.5409], ["O", 0.638, 0.0491, 0.8449], ["O", 0.2198, 0.9962, 0.4241], ["Ta", 0.3915, 0.3175, 0.646], ["O", 0.2738, 0.7815, 0.1049], ["O", 0.3853, 0.4897, 0.2823], ["O", 0.755, 0.9022, 0.0357], ["O", 0.6613, 0.7977, 0.7892], ["Ta", 0.3683, 0.8581, 0.9725], ["Y", 0.0722, 0.2251, 0.7801], ["O", 0.9508, 0.4669, 0.8984], ["O", 0.7019, 0.7691, 0.2515], ["O", 0.1023, 0.8055, 0.6201], ["O", 0.5071, 0.1817, 0.3231], ["O", 0.1804, 0.2225, 0.4497], ["Y", 0.829, 0.9122, 0.2055], ["O", 0.8363, 0.4208, 0.0939], ["O", 0.7139, 0.3592, 0.8798], ["Y", 0.2417, 0.4946, 0.8749], ["O", 0.705, 0.9661, 0.3779], ["Y", 0.7232, 0.5737, 0.206], ["O", 0.9188, 0.3057, 0.709], ["O", 0.3967, 0.4119, 0.5122], ["O", 0.4543, 0.9492, 0.4182], ["O", 0.3896, 0.0224, 0.9766], ["O", 0.5358, 0.2294, 0.0434], ["Y", 0.4186, 0.843, 0.5913], ["Y", 0.1908, 0.1606, 0.0479], ["Y", 0.0762, 0.9226, 0.7731], ["Y", 0.1429, 0.851, 0.2873], ["O", 0.3635, 0.6542, 0.9], ["Ta", 0.518, 0.6916, 0.8347], ["O", 0.7625, 0.0962, 0.1596], ["O", 0.142, 0.4929, 0.4855], ["O", 0.5665, 0.7631, 0.4804], ["O", 0.6047, 0.5622, 0.8846], ["O", 0.2103, 0.8499, 0.9036], ["Y", 0.583, 0.0982, 0.4754], ["O", 0.7542, 0.4646, 0.6178], ["Y", 0.519, 0.3788, 0.9221], ["O", 0.0713, 0.0754, 0.6284]]}, "structure_after_r2scan": {"lattice_angstrom": [[11.088, 0.047, 0.333], [0.047, 11.395, -0.085], [0.333, -0.085, 11.476]], "sites_fractional": [["O", 0.394, 0.4365, 0.7744], ["O", 0.2373, 0.2666, 0.6987], ["O", 0.7588, 0.092, 0.6235], ["O", 0.9907, 0.9529, 0.3271], ["Y", 0.4959, 0.328, 0.2147], ["Y", 0.3781, 0.0672, 0.2877], ["O", 0.3008, 0.7036, 0.5365], ["Y", 0.0857, 0.1385, 0.3205], ["O", 0.0152, 0.8152, 0.1385], ["O", 0.0411, 0.2219, 0.1568], ["Ta", 0.7163, 0.9538, 0.7156], ["O", 0.4467, 0.7266, 0.2913], ["Y", 0.4108, 0.6076, 0.1306], ["O", 0.9907, 0.7707, 0.896], ["O", 0.784, 0.8601, 0.5814], ["Ta", 0.2182, 0.1092, 0.5685], ["Ta", 0.1, 0.7493, 0.0101], ["Y", 0.4455, 0.0637, 0.7853], ["O", 0.1848, 0.3037, 0.9529], ["Y", 0.7185, 0.6802, 0.581], ["O", 0.5709, 0.49, 0.1109], ["Y", 0.0716, 0.4039, 0.0903], ["Y", 0.7935, 0.7587, 0.9039], ["Ta", 0.0029, 0.5638, 0.3745], ["O", 0.9009, 0.4222, 0.4224], ["O", 0.8009, 0.6085, 0.0208], ["O", 0.6488, 0.2824, 0.5221], ["O", 0.2083, 0.0188, 0.1952], ["O", 0.1149, 0.5874, 0.0184], ["O", 0.126, 0.5886, 0.7106], ["Y", 0.2447, 0.3889, 0.3844], ["O", 0.5075, 0.6471, 0.6501], ["O", 0.5187, 0.2478, 0.7464], ["Ta", 0.5672, 0.8431, 0.3195], ["O", 0.3488, 0.4706, 0.0187], ["O", 0.3955, 0.1707, 0.5577], ["O", 0.1059, 0.4643, 0.2711], ["O", 0.4278, 0.8575, 0.801], ["O", 0.2904, 0.9979, 0.6771], ["O", 0.6565, 0.5555, 0.4261], ["Y", 0.4552, 0.5998, 0.4465], ["Y", 0.8375, 0.2419, 0.2098], ["Ta", 0.7322, 0.4091, 0.4509], ["Ta", 0.1349, 0.6763, 0.5705], ["O", 0.698, 0.3724, 0.2877], ["O", 0.8923, 0.1682, 0.3736], ["O", 0.8481, 0.5756, 0.7964], ["Y", 0.7292, 0.2775, 0.7015], ["O", 0.5172, 0.9484, 0.1951], ["Y", 0.8691, 0.0002, 0.473], ["Y", 0.619, 0.0425, 0.0462], ["O", 0.5534, 0.9817, 0.6394], ["O", 0.1135, 0.6979, 0.3882], ["O", 0.8574, 0.934, 0.7952], ["O", 0.4969, 0.7599, 0.9979], ["O", 0.2974, 0.2463, 0.251], ["O", 0.0837, 0.0817, 0.9049], ["O", 0.9014, 0.6183, 0.2687], ["Y", 0.9569, 0.479, 0.6508], ["Ta", 0.8406, 0.472, 0.9253], ["O", 0.9317, 0.6346, 0.532], ["O", 0.628, 0.0352, 0.8484], ["O", 0.2144, 0.0113, 0.4337], ["Ta", 0.3942, 0.3223, 0.6535], ["O", 0.2622, 0.7719, 0.0981], ["O", 0.3924, 0.4912, 0.296], ["O", 0.7437, 0.8842, 0.0338], ["O", 0.6575, 0.7829, 0.7668], ["Ta", 0.3599, 0.848, 0.9618], ["Y", 0.0642, 0.2372, 0.8057], ["O", 0.0034, 0.4215, 0.8866], ["O", 0.6967, 0.7582, 0.2416], ["O", 0.0829, 0.8226, 0.6204], ["O", 0.5307, 0.1768, 0.3188], ["O", 0.1605, 0.2345, 0.4719], ["Y", 0.83, 0.9071, 0.1935], ["O", 0.8696, 0.4063, 0.0915], ["O", 0.7259, 0.3595, 0.8838], ["Y", 0.2309, 0.5007, 0.868], ["O", 0.7088, 0.9611, 0.3683], ["Y", 0.7323, 0.5599, 0.1943], ["O", 0.9185, 0.3007, 0.7016], ["O", 0.3924, 0.4213, 0.5249], ["O", 0.4562, 0.9559, 0.423], ["O", 0.3782, 0.0148, 0.9757], ["O", 0.5286, 0.2315, 0.049], ["Y", 0.415, 0.8562, 0.5899], ["Y", 0.1968, 0.1342, 0.0409], ["Y", 0.0613, 0.9309, 0.7825], ["Y", 0.1487, 0.8534, 0.2764], ["O", 0.339, 0.6678, 0.8707], ["Ta", 0.5051, 0.6816, 0.8097], ["O", 0.7742, 0.0872, 0.1412], ["O", 0.1185, 0.5021, 0.5029], ["O", 0.5711, 0.768, 0.4756], ["O", 0.5914, 0.5646, 0.8712], ["O", 0.1938, 0.8598, 0.9107], ["Y", 0.5864, 0.1003, 0.4769], ["O", 0.7522, 0.4643, 0.6126], ["Y", 0.5177, 0.3906, 0.9361], ["O", 0.0689, 0.0876, 0.6542]]}, "run_times": ["r²SCAN and HSE06 on the channel's crystal in our DFT code (4 atoms): 11 s on 16 vCPUs (Intel Xeon).", "melt, quench and vibrations of the glass with PET-MAD, 6 runs (101 atoms): 1,270 to 1,423 s each on 4 vCPUs (AMD EPYC).", "r²SCAN relaxation of the glass in our DFT code, 6 runs (101 atoms): 115 to 1,038 s each on 16 vCPUs (AMD EPYC, Intel Xeon).", "levels of the glass in our DFT code, once with HSE06 and twice with dielectric-dependent PBE0, 6 runs (101 atoms): 307 to 433 s each on 16 vCPUs (Intel Xeon).", "melt and quench of the insulator on the channel with PET-MAD, 10 runs (278 atoms): 794 to 2,081 s each on 16 vCPUs (AMD EPYC, Intel Xeon).", "r²SCAN relaxation of the stack in our DFT code, 10 runs (368 atoms): 452 to 675 s each on 16 vCPUs (AMD EPYC, Intel Xeon)."]}